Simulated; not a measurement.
{"formula": "Li5Si2As4", "space_group": "C2/m", "property": "optical response and colour of a metal", "method": {"name": "r²SCAN", "program": "dft", "known_error": "In our tests on 21 metals, its reflectance near 633 nm missed the measured one by 4 percentage points in the median, but by 19 to 28 in copper, TiN and AuAl₂, and in an earlier test by 38 in VN."}, "notes": ["The spectrum is that of independent particles, without local fields or spin–orbit coupling. The free electrons' damping isn't calculated, but taken as 0.1 eV. The transitions between bands are smeared by 0.1 eV, and their lifetimes, which would smooth peaks and dips, are left out.", "A reflectance is a flat surface's at normal incidence, and the colour is that of its mirror reflection in daylight. They and ε are means over polarisations. The film is free-standing and has that mean ε, and the sunlight is AM1.5G. The sphere is far smaller than the wavelength, and a value for a range is a mean over photon energy. The dip is the lowest clear local minimum from 390 to 750 nm, and its place is only rough.", "The lowest plasmon is taken as the first energy at which ε₁ rises through zero with an ε₂ under 2, or under 5 if that zero is sharp. The strongest peak of energy loss can lie far higher."], "caution": "Some of these results are doubtful; see the notes after them.", "values": {"unscreened_plasma_energy_of_free_electrons_eV": 2.91, "least_unscreened_plasma_energy_over_polarisations_eV": 0.15, "polarisation_of_plasmon_and_onset": "in the direction in which the crystal conducts best", "lowest_plasmon_eV": 1.65, "interband_onset_eV": 0.77, "width_of_clear_window_above_plasmon_eV": 0.1, "reflectance_percent": {"450 nm": 33, "550 nm": 29, "633 nm": 23, "650 nm": 22}, "permittivity_at_633_nm": {"ε1": 8.9, "ε2": 0.56}, "dip_in_reflectance": {"wavelength_nm": 700, "reflectance_percent": 21}, "interband_ε2": {"0.5 eV": 0.5, "0.75 eV": 0.47, "1 eV": 0.78, "1.25 eV": 0.64, "1.5 eV": 0.44, "2 eV": 0.45, "3 eV": 7.2, "5 eV": 11}, "colour_CIELAB": {"L*": 60, "a*": -4, "b*": -7, "C*": 8}, "sunlight_absorbed_by_an_opaque_piece_percent": 65, "daylight_through_a_10_nm_film_percent": 66, "width_of_hyperbolic_range_eV": 1.25, "absorption_of_a_small_sphere_in_water_um2_per_um3": {"400 to 700 nm": 3.9, "700 to 1350 nm": 8.7}, "mean_interband_ε2_from_800_to_2500_nm": 0.56}, "structure": {"cell": {"a": 14.728, "b": 3.579, "c": 8.285, "beta": 110.59}, "sites": [["Li", "2a", 0, 0, 0], ["Li", "4i", 0.3016, 0, 0.8655], ["Li", "4i", 0.3162, 0, 0.4606], ["Si", "4i", 0.0163, 0, 0.6515], ["As", "4i", 0.1303, 0, 0.2974], ["As", "4i", 0.3822, 0, 0.207]], "relaxed_in": "r²SCAN", "starting_structure": "a calculated one from the Alexandria database"}, "ground_state": {"method": "r²SCAN", "program": "dft", "energy_above_hull_meV_per_atom": 47, "magnetic_order": "none"}, "notes_on_the_results": {"notes": ["The free electrons' plasma energy is 2.91 eV (5.0 along b, 0.4 at 6° from a and 0.1 nearly perpendicular to the ab plane). The plasmon is given for light polarised in the direction in which the crystal conducts best. With the transitions between bands, the lowest plasmon lies at 1.65 eV, where that polarisation's ε₁ rises through zero and ε₂, with the free electrons' part, is 1.4.", "Up to 8 eV, the mean ε₂ of the transitions between bands has local peaks of 0.79 at 1.0 eV and 14 at 3.8 eV. For light polarised in the direction in which the crystal conducts best, the ε₂ of the transitions between bands first reaches 1 at 0.77 eV. It stays under 1 from the plasmon up to 1.75 eV, which is a clear window of 0.10 eV, less than the transitions are smeared by.", "At 633 nm, by axis, ε is 3.1 + 1.3i along b, 9.9 + 0.12i perpendicular to the ab plane and 14 + 0.28i along a. Depending on the polarisation, the reflectance runs from 10 to 33%, a contrast of 24 points by the unrounded values.", "Between 0.5 and 5 eV, a small sphere of it in water absorbs with its most prominent peak at 1.44 eV, where its cross-section for each volume is 29 μm² per μm³ and ε is −3.4 + 1.8i for the polarisation that absorbs most. By 5 eV that cross-section has risen further, to 44. The sphere's plasmon needs ε₁ near −3.5 and a small ε₂.", "From 0.3 eV, the lowest energy that is looked at, to 1.55 eV the crystal is hyperbolic: ε₁ is negative for one polarisation and positive for another, and in both larger in size than ε₂. The loss matters least at 0.69 eV, where ε is −42 + 8.2i along b and 10 + 0.23i along a. Its upper end is set by the negative ε₁, and just beyond it ε is −1.4 + 1.5i along b.", "Its free electrons move almost only along one direction. Such a metal often opens a gap by a Peierls distortion, which needs a larger cell or less symmetry than the relaxation allows."]}, "run_times": {"this_property": ["r²SCAN single point with independent-particle optics (11 atoms, 360 k-points, 180-point k-mesh for the optics, 102 bands, k·p interpolation between the k-points): 25 s on 16 vCPUs (Intel Xeon)."]}}